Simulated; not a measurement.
{"formula": "Ni2Zn3Ge", "space_group": "Fd-3m", "property": "phonon spectrum", "method": {"name": "harmonic phonons by finite displacements in r²SCAN", "program": "The DFT code for the forces and phonopy 4.13 for the interpolation, with our own scripts for the force constants and sums", "known_error": "In our tests on crystals that r²SCAN makes metals without moments, the entropy at 298 K was typically 2% from the measured one and at worst 13% too low (13 crystals), the highest optical frequency at Γ, without any longitudinal shift, typically 4% and at worst 14% (14), and the zone's boundary wasn't tested."}, "notes": ["The force constants are from frozen waves at 3 distinct wavevectors, on a superlattice that is at least 15 Å across.", "The electrons are smeared by 0.15 eV, which weakens any anomaly that comes from the Fermi surface.", "The sums over the modes are given whether or not the crystal survives to each temperature, and leave out anharmonicity, thermal expansion and the electrons' part.", "The k-points can move a metal's low modes far: in our tests a denser mesh raised one by half in one metal, and made a large imaginary one real in another.", "An instability that the Fermi surface causes between the calculated wavevectors could be missed, as could a weak one to a uniform strain.", "The Debye temperature is that of a Debye spectrum with the same mean frequency, and can lie far from the usual one, which rests on the sound waves.", "The dispersion's lines are in the reciprocal axes of the conventional cell, and run from Γ up to the wave that doubles the primitive cell. A point with * is interpolated, which is least sure for the lowest branches, and can make a real mode imaginary."], "structure": {"origin_choice": 2, "cell": {"a": 10.756}, "sites": [["Ni", "32e", 0.2136, 0.2136, 0.2136], ["Zn", "48f", 0.441, 0.125, 0.125], ["Ge", "16c", 0, 0, 0]], "relaxed_in": "r²SCAN", "starting_structure": "a calculated one from the Materials Project"}, "values": {"has_imaginary_modes": false, "highest_frequency_cm-1": 305, "optical_frequencies_at_gamma_cm-1": [68, 68, 68, 75, 75, 79, 79, 79, 87, 87, 87, 94, 94, 104, 104, 104, 105, 105, 105, 114, 114, 114, 116, 116, 116, 138, 138, 139, 139, 139, 141, 141, 141, 144, 144, 144, 147, 150, 164, 164, 164, 181, 181, 201, 206, 206, 206, 211, 211, 211, 221, 221, 221, 236, 238, 238, 238, 240, 240, 240, 251, 251, 254, 254, 254, 300, 300, 300, 303], "frequencies_at_zone_boundary_cm-1": {"L": [58, 58, 60, 60, 68, 75, 76, 76, 78, 78, 82, 82, 86, 86, 91, 91, 91, 95, 101, 106, 107, 107, 114, 114, 115, 115, 122, 122, 123, 125, 130, 132, 132, 132, 133, 146, 146, 150, 151, 151, 156, 158, 162, 162, 163, 180, 180, 186, 186, 197, 212, 217, 218, 218, 221, 223, 223, 231, 231, 237, 242, 242, 247, 247, 252, 256, 259, 259, 301, 301, 302, 305], "X": [60, 60, 64, 64, 73, 73, 74, 74, 77, 77, 78, 78, 82, 82, 89, 89, 93, 93, 98, 98, 110, 110, 113, 113, 120, 120, 122, 122, 127, 127, 132, 132, 142, 142, 142, 142, 146, 146, 150, 150, 152, 152, 169, 169, 180, 180, 187, 187, 192, 192, 195, 195, 201, 201, 225, 225, 232, 232, 238, 238, 248, 248, 249, 249, 254, 254, 256, 256, 303, 303, 303, 303]}, "dispersion_cm-1": {"(ζ, 0, 0)": {"ζ = 0": [0, 0, 0, 68, 68, 68, 75, 75, 79, 79, 79, 87, 87, 87, 94, 94, 104, 104, 104, 105, 105, 105, 114, 114, 114, 116, 116, 116, 138, 138, 139, 139, 139, 141, 141, 141, 144, 144, 144, 147, 150, 164, 164, 164, 181, 181, 201, 206, 206, 206, 211, 211, 211, 221, 221, 221, 236, 238, 238, 238, 240, 240, 240, 251, 251, 254, 254, 254, 300, 300, 300, 303], "ζ = 1/2*": [37, 37, 66, 66, 69, 71, 74, 74, 74, 77, 83, 83, 85, 87, 88, 95, 95, 98, 101, 106, 106, 110, 111, 111, 113, 114, 123, 123, 125, 125, 130, 131, 140, 141, 141, 144, 148, 149, 150, 155, 155, 158, 161, 165, 165, 183, 195, 196, 196, 204, 205, 205, 210, 213, 223, 223, 224, 233, 239, 239, 244, 244, 250, 251, 251, 254, 255, 255, 300, 302, 302, 304], "ζ = 1": [60, 60, 64, 64, 73, 73, 74, 74, 77, 77, 78, 78, 82, 82, 89, 89, 93, 93, 98, 98, 110, 110, 113, 113, 120, 120, 122, 122, 127, 127, 132, 132, 142, 142, 142, 142, 146, 146, 150, 150, 152, 152, 169, 169, 180, 180, 187, 187, 192, 192, 195, 195, 201, 201, 225, 225, 232, 232, 238, 238, 248, 248, 249, 249, 254, 254, 256, 256, 303, 303, 303, 303]}, "(ζ, ζ, 0)": {"ζ = 0": [0, 0, 0, 68, 68, 68, 75, 75, 79, 79, 79, 87, 87, 87, 94, 94, 104, 104, 104, 105, 105, 105, 114, 114, 114, 116, 116, 116, 138, 138, 139, 139, 139, 141, 141, 141, 144, 144, 144, 147, 150, 164, 164, 164, 181, 181, 201, 206, 206, 206, 211, 211, 211, 221, 221, 221, 236, 238, 238, 238, 240, 240, 240, 251, 251, 254, 254, 254, 300, 300, 300, 303], "ζ = 1/2*": [49, 53, 64, 66, 68, 73, 75, 75, 79, 79, 81, 81, 82, 88, 90, 92, 94, 96, 98, 103, 109, 109, 109, 115, 117, 119, 120, 122, 122, 126, 127, 128, 134, 136, 137, 147, 149, 150, 150, 154, 154, 157, 163, 164, 172, 176, 178, 191, 192, 198, 201, 204, 217, 219, 220, 222, 228, 234, 234, 239, 241, 245, 246, 250, 254, 255, 256, 259, 301, 302, 302, 305], "ζ = 1": [60, 60, 64, 64, 73, 73, 74, 74, 77, 77, 78, 78, 82, 82, 89, 89, 93, 93, 98, 98, 110, 110, 113, 113, 120, 120, 122, 122, 127, 127, 132, 132, 142, 142, 142, 142, 146, 146, 150, 150, 152, 152, 169, 169, 180, 180, 187, 187, 192, 192, 195, 195, 201, 201, 225, 225, 232, 232, 238, 238, 248, 248, 249, 249, 254, 254, 256, 256, 303, 303, 303, 303]}, "(ζ, ζ, ζ)": {"ζ = 0": [0, 0, 0, 68, 68, 68, 75, 75, 79, 79, 79, 87, 87, 87, 94, 94, 104, 104, 104, 105, 105, 105, 114, 114, 114, 116, 116, 116, 138, 138, 139, 139, 139, 141, 141, 141, 144, 144, 144, 147, 150, 164, 164, 164, 181, 181, 201, 206, 206, 206, 211, 211, 211, 221, 221, 221, 236, 238, 238, 238, 240, 240, 240, 251, 251, 254, 254, 254, 300, 300, 300, 303], "ζ = 1/4*": [35, 35, 61, 67, 67, 68, 75, 75, 79, 79, 82, 83, 83, 88, 89, 89, 99, 99, 101, 106, 108, 108, 111, 111, 111, 120, 120, 120, 125, 125, 133, 134, 134, 136, 145, 145, 148, 149, 150, 155, 155, 160, 160, 164, 174, 174, 185, 200, 200, 200, 212, 215, 215, 219, 222, 222, 226, 235, 235, 239, 240, 240, 250, 250, 251, 253, 256, 256, 301, 301, 301, 304], "ζ = 1/2": [58, 58, 60, 60, 68, 75, 76, 76, 78, 78, 82, 82, 86, 86, 91, 91, 91, 95, 101, 106, 107, 107, 114, 114, 115, 115, 122, 122, 123, 125, 130, 132, 132, 132, 133, 146, 146, 150, 151, 151, 156, 158, 162, 162, 163, 180, 180, 186, 186, 197, 212, 217, 218, 218, 221, 223, 223, 231, 231, 237, 242, 242, 247, 247, 252, 256, 259, 259, 301, 301, 302, 305]}}, "density_of_states": {"bin_width_cm-1": 20, "percent_of_modes": [0, 0, 2, 12, 11, 10, 11, 11, 6, 6, 5, 8, 11, 0, 0, 6]}, "mean_frequency_cm-1": 158, "mean_frequency_by_element_cm-1": {"Ni": 189, "Zn": 127, "Ge": 187}, "debye_temperature_of_the_mean_frequency_K": 302, "widest_gap_cm-1": 41, "branch_groups": [{"branches": 68, "range_cm-1": [0, 259], "kinetic_energy_percent": {"Zn": 53, "Ni": 33, "Ge": 14}}, {"branches": 4, "range_cm-1": [300, 305], "kinetic_energy_percent": {"Ge": 60, "Ni": 38}}], "zero_point_energy_meV_per_atom": 29.3, "vibrational_free_energy_meV_per_atom": {"50 K": 29, "100 K": 25, "200 K": 4, "298 K": -27, "600 K": -166, "1000 K": -410}, "vibrational_entropy_J_per_K_mol_atoms": {"50 K": 3.8, "100 K": 12.3, "200 K": 25.9, "298 K": 35.1, "600 K": 52.0, "1000 K": 64.6}, "isochoric_heat_capacity_J_per_K_mol_atoms": {"50 K": 8.0, "100 K": 16.5, "200 K": 22.1, "298 K": 23.6, "600 K": 24.6, "1000 K": 24.8}, "isochoric_specific_heat_at_298_K_J_per_g_K": 0.366, "mean_on_site_force_constant_N_per_m": {"Ni": 137, "Zn": 73, "Ge": 179}, "rms_displacement_along_one_axis_at_298_K_Å": {"Ni": 0.079, "Zn": 0.108, "Ge": 0.081}, "rms_displacement_along_one_axis_at_0_K_Å": {"Ni": 0.042, "Zn": 0.049, "Ge": 0.04}}, "ground_state": {"method": "r²SCAN", "program": "dft", "energy_above_hull_meV_per_atom": 13, "magnetic_order": "none"}, "notes_on_the_results": {"notes": ["The zone's boundary is listed only where a wave doubles the cell. The softest mode there has 89% of its kinetic energy on Zn, and moves the atoms mostly across the wavevector. Zn moves furthest."]}, "run_times": {"this_property": ["r²SCAN single point, 22 runs: from 20 s (24 atoms, 8×8×8 k-mesh) to 15 min (48 atoms, 256 k-points) on 16 vCPUs, summing to 2.4 h.", "phonopy, phonon spectrum and thermal properties from given force constants (24 atoms): 3 s on 4 vCPUs (AMD EPYC).", "phonopy, phonon density of states from given force constants (24 atoms): 2 s on 4 vCPUs (AMD EPYC).", "phonopy, phonon dispersion from given force constants (24 atoms): 2 s on 4 vCPUs (AMD EPYC).", "Together these used 39 vCPU-hours."]}}